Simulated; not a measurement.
{"fragment": "H", "formula": "H", "covered_by": "CH2CHCH2*, 6 in the cell, or 5.2 a nm²", "face": "NiSi₂(111)", "about": "Part of a network of reactions for the thermal atomic layer deposition of NiSi2 on itself. The slab was cut from the crystal at rev-vdW-DF2's lattice (a = 5.437 Å), and is 10.9 Å thick, with its lowest 50% of atoms held and Si outermost. In rev-vdW-DF2 it had the lowest surface energy of 18 endings of 9 low-index faces that aren't polar, each in its smallest cell, at chemical potentials midway between those of the film's equilibria with its two neighbouring solids. In rev-vdW-DF2's tests of this slab with Cl, CO and an adatom, a finer k-mesh than the energies' moved an energy of adsorption by up to 0.02 eV (2.5%), a wider cell (where the site was the same) by 0.009 eV (1.1%), and more held layers by 0.01 eV (1.2%), where the percentages are of those energies' mean size.", "method": "Plane-wave PAW DFT in our DFT code. rev-vdW-DF2 made the structures and vibrations, from starts that learned potentials proposed, and r²SCAN+rVV10, optB88-vdW and RPBE are single points on those structures. optB88-vdW is close kin to rev-vdW-DF2, so their agreement shows little. RPBE has no dispersion, so it binds large fragments too weakly, to the slab and to each other. A star marks what is adsorbed. Energies are electronic, with no zero-point energy unless they say so. PET-MAD ran with D3 dispersion. The slab is Ni36Si72, with its lowest 54 atoms held, in a cell of 1.15 nm² by 30 Å, with a dipole correction. Its k-mesh is 2×2 shifted for structures and 3×3 shifted for energies, which are extrapolated from a Gaussian smearing of 0.2 eV. Each energy had a search for lower electronic states. rev-vdW-DF2's also tested for a magnet, and the other methods have spin only where it found one. In a bond or a structure the slab's atoms are marked (s) and the layer's (l), and z is from the slab's highest atom under the layer alone. Atoms count as bonded within 1.22 times the sum of their covalent radii plus 0.1 Å, and hollows of different stacking aren't told apart. Wavenumbers are with the slab held still, so by the reduced mass the stretch of a bond to one of its atoms is too low, by up to about half where that atom is much the lighter. The layer is held still too, so the stretch of a heavy atom's bond to one of its light atoms can be several times too low. The layer's copies are spectators, and whatever the equation names is added to them. Every structure has that same count, which stay whole on the slab but are arranged anew, and its energy is taken against the layer alone, as its own search arranged it, which needn't be the lowest way. What is added can squeeze the spectators into the rest of a small cell, which can cost more than on a wide face at this coverage. Only a metal atom that is added, bare or in a complex, may bond to spectators, and not if one of its ligands is their like. Any other bond to one counts as another species, and so as another step. Whether such a layer would form, or last at a process's temperature, isn't tested here.", "the_layer_alone_in_rev-vdW-DF2": {"copies_by_their_bonds": {"C to 1 Si": 4, "C to 1 Si (×3)": 2}, "it_rebuilds_the_face": "It moves atoms of the slab by up to about 0.9 Å."}, "known_errors": ["Against 9 binding energies of H, O and small molecules on Ru, Rh and Ir, derived from measurements, the mean absolute error was 0.33 eV (29% of the mean size) in rev-vdW-DF2, 0.49 (43%) in r²SCAN+rVV10, 0.33 (29%) in optB88-vdW and 0.29 (25%) in RPBE. In rev-vdW-DF2, all of them were too strong. RPBE's error is mostly that of NH₃ and two alkanes, which it binds too weakly or not at all. In rev-vdW-DF2, 7 differences between them of over 0.2 eV (0.61 on average) were 25% off, and 100% had the right sign. So rev-vdW-DF2 missed our pass mark (0.2 eV and 25%, with differences under 50% off and 85% right in sign). Trends between faces are barely tested. No measured case had a halogen, a precursor or a large ligand, or was on Mo or a compound.", "That check is of clean faces. Among spectators only two values were checked, water's binding among O on Ru and CO's barrier to burning among O on Rh (with 0.44 of a layer, against the measured 0.5), and the mean absolute error was 0.18 eV (20% of the mean size) in rev-vdW-DF2, 0.33 (37%) in r²SCAN+rVV10, 0.18 (21%) in optB88-vdW and 0.27 (30%) in RPBE. These are too few for a pass.", "A lower arrangement may exist. A fragment that is no step's reactant has seldom had such a start.", "Of 161 random states and tops on covered faces, a search twice as long from another seed found one lower by over 0.1 eV for 29 (18%), by 1.12 eV at most, and only a higher one for 25. It found one for 1 of the 2 that had none.", "In 14 random cases with no spin in the narrower cells, VASP's r²SCAN+rVV10 gave the saddles' heights over their two ends within 0.008 eV of this program's on average (1.0% of their mean size), and 0.04 eV at worst."], "search": "The learned potential PET-MAD relaxed 121 starts, and then 64 changes to the lowest. Some were set aside, as it bonded to a spectator (8 starts); a spectator rose out of contact with the slab (6 starts); a spectator broke up (6 starts). Another learned potential relaxed the lowest again. DFT relaxed 5 of the proposed structures.", "reaction": "0.5 H2(g) → H*", "its_energy_eV": {"covered": {"rev-vdW-DF2": -0.61, "r²SCAN+rVV10": -0.72, "optB88-vdW": -0.68, "RPBE": -0.51, "range": "0.21 eV, 33% of their mean size (0.11 eV without RPBE)", "signs": "agree"}, "clean": {"rev-vdW-DF2": -0.28, "r²SCAN+rVV10": -0.42, "optB88-vdW": -0.3, "RPBE": -0.22}}, "rise_from_the_clean_face_eV": {"rev-vdW-DF2": -0.32, "r²SCAN+rVV10": -0.31, "optB88-vdW": -0.38, "RPBE": -0.29, "range": "0.09 eV, 28% of their mean size (0.07 eV without RPBE)", "signs": "agree"}, "in_rev-vdW-DF2": {"bonded": "H to 1 Si", "bonded_on_the_clean_face": "H to 1 Si", "bonds_to_the_slab_Å": {"H1–Si(s)": [1.52]}, "bader_charge_e": -0.66, "work_function_eV": {"the_layer_alone": 3.99, "with_it": 3.96}, "wavenumbers_cm-1": "606 651 1939", "to_the_nearest_spectators_Å": ["H1–H(l) 2.20", "H1–H(l) 2.39", "H1–C(l) 2.75"], "structure_Å": "H1 0.00 0.00 0.25; Si(s) -1.26 0.84 0.39; H(l) 1.89 0.12 1.35; H(l) 0.75 -1.85 1.56; C(l) -2.46 -0.27 1.44"}, "notes_on_the_results": {"doubts": ["H*, with the layer, moves an atom of the slab by about 1.35 Å, so it doesn't simply lie on the face as that was cut."]}, "run_times": ["a search for a fragment's layers with the learned potential PET-MAD (196 atoms): 9,263 s on 16 vCPUs (AMD EPYC).", "anneals by molecular dynamics, and relaxations with a learned potential, and not DFT (156 atoms): 119 s on one shared H100.", "relaxations with a learned potential, and not DFT, 2 runs (156 to 157 atoms): 1 to 2 s each on one shared H100.", "rev-vdW-DF2 relaxation of a slab in our DFT code, 10 runs (156 to 157 atoms): 130 to 435 s each on 16 vCPUs (AMD EPYC, Intel Xeon).", "rev-vdW-DF2 single point on a slab in our DFT code, with a search for lower electronic states, 3 runs (156 to 157 atoms): 41 to 653 s each on 16 vCPUs (AMD EPYC, Intel Xeon).", "a search for a fragment's poses with the learned potential PET-MAD (109 atoms): 85 s on 16 vCPUs (AMD EPYC).", "a search for a fragment's poses among spectators with the learned potential PET-MAD (157 atoms): 1,636 s on 16 vCPUs (AMD EPYC).", "r²SCAN+rVV10 single point on a slab in our DFT code, with a search for lower electronic states, 2 runs (156 to 157 atoms): 209 to 301 s each on 16 vCPUs (AMD EPYC).", "optB88-vdW single point on a slab in our DFT code, with a search for lower electronic states, 2 runs (156 to 157 atoms): 72 to 101 s each on 16 vCPUs (AMD EPYC).", "RPBE single point on a slab in our DFT code, with a search for lower electronic states, 2 runs (156 to 157 atoms): 61 to 98 s each on 16 vCPUs (AMD EPYC).", "rev-vdW-DF2 force constants of an adsorbate by finite differences in our DFT code (157 atoms): 283 s on 16 vCPUs (Intel Xeon)."]}